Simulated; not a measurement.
{"formula": "FrPH2", "space_group": "Pmmn", "property": "spin–orbit splittings at the band edges", "method": {"name": "r²SCAN with spin–orbit coupling", "program": "dft", "known_error": "In our tests on 11 semiconductors with no atom heavier than tellurium, r²SCAN's split-off energies were typically 5% under the measured ones (in Carrier and Wei, arXiv:cond-mat/0403409), while its gaps are usually too narrow, and its spin splittings have had only one test against measurement (Sakano et al., arXiv:1205.3005)."}, "notes": ["The bands, and so the gap, were made self-consistent with spin–orbit coupling, with no atom moved.", "The crystal has an inversion, which with time reversal keeps every level twofold, so no band's spins are split.", "The remaining notes are on the crystal's structure and ground state.", "Nearly all the compounds of Fr from which the hull is built are copies of like elements' compounds, so a missing competing phase is likelier than usual.", "The gap in r²SCAN+rVV10 is typically 20 to 30% too narrow, by our tests."], "values": {"r²SCAN_gap_without_the_coupling_eV": 2.15, "r²SCAN_gap_with_the_coupling_eV": 2.15, "valence_top_at": "Γ", "conduction_bottom_at": "Γ", "valence_spin_splitting_meV": 0, "valence_spin_splitting_coefficient_α_eV_Å": 0, "conduction_spin_splitting_meV": 0, "conduction_spin_splitting_coefficient_α_eV_Å": 0}, "structure": {"origin_choice": 2, "cell": {"a": 4.648, "b": 6.041, "c": 7.696}, "sites": [["Fr", "2a", 0.25, 0.25, 0.2324], ["P", "2a", 0.25, 0.25, 0.7501], ["H", "4f", 0.0267, 0.25, 0.6227]], "relaxed_in": "r²SCAN+rVV10", "starting_structure": "a guess, made by putting other elements into another crystal's structure, with its cell estimated from like compounds, by learned potentials and a fit to DFT's volumes"}, "ground_state": {"method": "r²SCAN+rVV10", "program": "dft", "energy_above_hull_meV_per_atom": 0, "magnetic_order": "none"}, "notes_on_the_results": {"notes": ["Without the coupling, neither edge is a threefold level that lies clear of the other bands, so no split-off energy is given."]}, "run_times": {"this_property": ["r²SCAN single point, 2 runs (8 atoms): 9 s (54 k-points) and 14 s (180 k-points) on 4 vCPUs (Intel Xeon).", "r²SCAN single point with band energies, 2 runs (8 atoms, 54 k-points): 7 s (bands at 4 k-points) and 12 s (bands at 72 k-points) on 4 vCPUs (Intel Xeon).", "r²SCAN+SOC single point with band energies (8 atoms, 54 k-points, with a search for the band edges over many further k-points): 35 s on 16 vCPUs (AMD EPYC).", "Together these used 12 vCPU-minutes."]}}